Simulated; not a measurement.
{"title": "an adsorbed AlCl taking Cl from the terrace, and leaving as AlCl₂, on RuAl(110) with 4 Cl on the cell's terrace", "sort": "a metal adatom's uptake of a ligand, and its desorption", "process": "chemical etching, by neutral molecules or atoms in a vacuum, with no ions, light or solvent", "equation": "*AlCl + *Cl → AlCl₂(g)", "notation": "A star marks an atom or group that is bound to the metal, and (g) one molecule in the gas. The adatom is written with every ligand that touches it, whether or not that also touches the terrace.", "surface": "RuAl(110), with one Al adatom as *AlCl, and 4 further Cl on the terrace in each cell (4.0 per nm²). A learned potential relaxed 240 arrangements, and DFT 3 of the lowest that have just those ligands on the adatom, a further Cl near it and a whole terrace. The lowest that kept those ligands and the terrace in DFT began the search for paths. But the energies count from a form that r²SCAN+rVV10 puts about 0.12 eV lower. It came from a later check, which compared the minima that DFT had already met with any new ones that a learned potential proposed and DFT relaxed, with the further Cl at any distance. Another may be lower still.", "series": [{"series": "A metal's adatom takes a ligand from the terrace and desorbs (the element that it takes: Cl; the atoms of that element that it already has: 1; its other ligands, which are O atoms: 0; the atoms of that element on the cell's terrace: 4)", "what_changes": "the metal and its face", "here": "Al on RuAl(110)"}, {"series": "A metal's adatom takes a ligand from the terrace and desorbs (the metal and its face: Al on RuAl(110); the atoms of that element that it already has: 1; its other ligands, which are O atoms: 0; the atoms of that element on the cell's terrace: 4)", "what_changes": "the element that it takes", "here": "Cl"}, {"series": "A metal's adatom takes a ligand from the terrace and desorbs (the metal and its face: Al on RuAl(110); the element that it takes: Cl; its other ligands, which are O atoms: 0; the atoms of that element on the cell's terrace: 4)", "what_changes": "the atoms of that element that it already has", "here": 1}, {"series": "A metal's adatom takes a ligand from the terrace and desorbs (the metal and its face: Al on RuAl(110); the element that it takes: Cl; the atoms of that element that it already has: 1; its other ligands, which are O atoms: 0)", "what_changes": "the atoms of that element on the cell's terrace", "here": 4}], "method": {"slab": "The slab was cut from the bulk crystal, with 4 atomic layers. The lowest 2 are held at the bulk's places. For this record DFT relaxed all but the 32 held atoms of the slab's 70 (Al₃₃Ru₃₂Cl₅), in a periodic cell of 11.91 by 10.31 Å at 125° (1.00 nm²) that is 22.5 Å high.", "dft": "Plane-wave PAW DFT, with a cutoff of 510 eV (around which the plane waves fade out), a 3×3 mesh of k-points centred on Γ, Gaussian smearing of 0.2 eV and a dipole correction. Each gas is one molecule in a box, at the same cutoff. Structures were converged on r²SCAN+rVV10's own forces, to 0.03 eV/Å unless a doubt says otherwise, by our optimiser, in which a learned potential only chooses the next point. Each energy is then a single point with a search for lower electronic states, magnetic ones included. The values in rev-vdW-DF2 and RPBE are such single points on r²SCAN+rVV10's structures, and not those methods' own minima or saddles. RPBE has no dispersion term, so can put a state that dispersion binds, as it does a large adsorbed molecule, far too high.", "search": "Paths were searched with the potential PET-MAD (PET-MAD-S 1.6, learned from r²SCAN without spin), with D3(BJ) added. From 4 choices of reacting atoms it relaxed 377 poses with the bonds half made, tried to climb from 4 of them to saddles, and drove the bonds from 40 other starts, and found 41 paths, repeats included. The choices were of these sorts: with Cl pulled along the terrace; with Cl pulled off the terrace. 6 of the lowest paths were then tried in DFT. Each saddle has a negative curvature in DFT, and was followed down on both sides. A lower path, or another reaction altogether, may exist. Beside those counts, a second search from 45 new starts, with another learned potential, offered DFT two further paths. A further search with the first potential set a terrace's Cl down all around the group, and pulled it in from 3 places where it came to rest. That gave no path, or none that looked clearly better, for DFT to follow. The path from those searches leaves out a move of over 1 Å on the terrace. So a learned potential tried 144 hops, turns and uptakes, in search of a whole route, with any minima that the terrace's symmetry or an exchange of like atoms relates taken as one. DFT sized 1 route, by a few steps of relaxation at new minima, and across the proposed modes of new saddles. The record gives the best that DFT then followed, with each saddle converged and followed down on both sides. ", "zero_point_terms": "They are harmonic, from the vibrations of 9 atoms at and around the reacting bonds, with all the others held.", "warnings": "The optimiser's points go through the program's interface for dynamics, which can warn of a trajectory's energy whenever the search jumps to an unrelated structure. A real change of electronic state at a given structure shows against its single point, and is then listed as a doubt."}, "known_errors": ["This sort of step hasn't been checked against measurements. In a related check of 14 measured bonds of H, O, Cl and I atoms to metals, r²SCAN+rVV10 overbound by a mean 12% (28% in the four with a halogen), where RPBE erred by 5%.", "In 25 such steps whose site and path were searched again, from other seeds and harder, the barrier moved by a mean 0.09 eV (16%). It fell by 0.1 to 0.2 eV in four, and rose by 0.1 to 0.5 eV in six. ", "Energies are electronic ones, extrapolated to no smearing, with no zero-point, thermal or entropy terms and no spin–orbit coupling. They hold for this slab and coverage, and the slab's size wasn't varied for this case.", "The adatom stands for one that a step edge, an ion or earlier etching has supplied, and the cost of making it isn't included. Real metals often etch through a thicker reacted layer, or as dimers and trimers, which weren't calculated."], "doubts": ["The leaving molecule has an open shell, for which semilocal DFT without spin–orbit coupling is less sure. That bears only on the energies to the gas.", "Some of these results are doubtful; see the notes after them."], "reacting_bonds": {"mechanism_searched": "The adatom binds one more Cl, which may also stay bound to the terrace. The path ends at the adsorbed AlCl₂, if that has a minimum, and the desorption is then given only as an energy.", "bonds_to_form": ["Al65–Cl67"], "bonds_free_to_break_or_stay": ["Ru49–Cl67", "Ru51–Cl67", "Al57–Cl67"]}, "outcome": "One saddle was found on the path. The step's largest rise is from the surface before the step to the products apart. At the path's end the new ligand is on 1 terrace atom.", "values": [{"quantity": "barrier", "definition": "The energy of the saddle less that of the surface before the step.", "eV": {"r²SCAN+rVV10": 0.35, "rev-vdW-DF2": 0.28, "RPBE": 0.19}, "agreement": "The slab's 2 methods with dispersion span 0.07 eV, or 20% of r²SCAN+rVV10's value.", "zero_point_term_to_add_eV": {"r²SCAN+rVV10": -0.01}}, {"quantity": "reverse barrier", "definition": "The energy of the saddle less that of the path's end.", "eV": {"r²SCAN+rVV10": 0.08, "rev-vdW-DF2": 0.05, "RPBE": 0.1}, "agreement": "The slab's 2 methods with dispersion span 0.03 eV.", "zero_point_term_to_add_eV": {"r²SCAN+rVV10": -0.01}}, {"quantity": "largest rise", "definition": "Each method's own largest rise from one state to a later one, between the reactants and the products, among the states that it calculated. In r²SCAN+rVV10 it's from the surface before the step to the products apart.", "eV": {"r²SCAN+rVV10": 4.09, "rev-vdW-DF2": 3.74, "RPBE": 2.75}, "agreement": "The slab's 2 methods with dispersion span 0.35 eV, or 9% of r²SCAN+rVV10's value.", "zero_point_term_to_add_eV": {"r²SCAN+rVV10": -0.06}}, {"quantity": "reaction energy", "definition": "The energy of the products apart less that of the surface before the step. It's negative where the step releases energy. The surface after is the lowest of 6 relaxed forms.", "eV": {"r²SCAN+rVV10": 4.09, "rev-vdW-DF2": 3.74, "RPBE": 2.75}, "agreement": "The slab's 2 methods with dispersion agree on the sign, and span 0.35 eV, or 9% of r²SCAN+rVV10's value. RPBE, without dispersion, has the same sign as r²SCAN+rVV10.", "zero_point_term_to_add_eV": {"r²SCAN+rVV10": -0.06}}, {"quantity": "reaction energy before anything leaves", "definition": "The energy of the path's end less that of the surface before the step. The path's end may not be the adsorbed product's lowest form.", "eV": {"r²SCAN+rVV10": 0.27, "RPBE": 0.1}, "zero_point_term_to_add_eV": {"r²SCAN+rVV10": 0.0}}, {"quantity": "desorption energy of what leaves", "definition": "The energy of the products apart less that of the path's end. It includes the surface's relaxation afterwards, and no barrier to it was searched for. The path's end may not be the adsorbed product's lowest form.", "eV": {"r²SCAN+rVV10": 3.82, "rev-vdW-DF2": 3.51, "RPBE": 2.65}, "agreement": "The slab's 2 methods with dispersion agree on the sign, and span 0.31 eV, or 8% of r²SCAN+rVV10's value. RPBE, without dispersion, has the same sign as r²SCAN+rVV10.", "zero_point_term_to_add_eV": {"r²SCAN+rVV10": -0.05}}], "rate_constants": {"about": "log₁₀ of rates in s⁻¹ over one saddle at one site, by harmonic transition-state theory. Each takes its method's energies, and r²SCAN+rVV10's quantum vibrations of the atoms that the zero-point terms cover, with those under 50 cm⁻¹ raised to that. The spread is that of the methods with dispersion. It isn't the whole error, since tunnelling, other paths, anharmonic motion and the other atoms' entropy are left out. None is given where a barrier is too low for the theory, or from a molecule that the method binds by under 3kT. They haven't been checked against measurements, and aren't rates of growth or etching.", "tables": [{"of": "From the surface before the step over the saddle. The products lie above this saddle, so the whole step can be far slower.", "rates": [{"celsius": 25, "log10_per_second": {"r²SCAN+rVV10": 6.9, "rev-vdW-DF2": 8.1, "RPBE": 9.5}, "spread_in_decades": 1.2}, {"celsius": 250, "log10_per_second": {"r²SCAN+rVV10": 9.4, "rev-vdW-DF2": 10.1, "RPBE": 10.9}, "spread_in_decades": 0.7}, {"celsius": 600, "log10_per_second": {"r²SCAN+rVV10": 10.8, "rev-vdW-DF2": 11.2, "RPBE": 11.7}, "spread_in_decades": 0.4}]}, {"of": "Backwards from the path's end over the saddle.", "rates": [{"celsius": 25, "log10_per_second": {"r²SCAN+rVV10": 11.3, "rev-vdW-DF2": 11.7, "RPBE": 10.9}, "spread_in_decades": 0.4}, {"celsius": 250, "log10_per_second": {"r²SCAN+rVV10": 11.8, "rev-vdW-DF2": 12.1, "RPBE": 11.6}, "spread_in_decades": 0.3}, {"celsius": 600, "log10_per_second": {"r²SCAN+rVV10": 12.1, "rev-vdW-DF2": 12.2, "RPBE": 12.0}, "spread_in_decades": 0.1}]}]}, "notes": ["In the surface after the step the other adsorbed Cl atoms are in the lowest arrangement that was relaxed for this record, so the energies to the gas include their rearranging.", "A separate search found no form of the adsorbed product that lies more than 0.05 eV below the path's end in r²SCAN+rVV10.", "In rev-vdW-DF2 the atoms' moments differ much from r²SCAN+rVV10's in the surface before the step, the surface after the step, the saddle and the path's end.", "In RPBE the atoms' moments differ much from r²SCAN+rVV10's in the surface before the step, the surface after the step, the saddle and the path's end."], "states": {"about": "All of these are r²SCAN+rVV10's, unless a key names another method. An atom's number is its place in the cell, and a bonded neighbour is any atom within about 1.3 times the sum of the covalent radii, which at a saddle can be a mere contact. Energies count from the surface before the step, with any arriving gas far away. An imaginary wavenumber is from DFT's curvature along a direction that the optimiser's model gave, so its size is a lower limit. Atoms' moments are Hirshfeld's. Where a molecule has no bound empty level, its LUMO is a state of its box. A d band's centre is taken from 10 eV below the Fermi level to 5 eV above. The dipole is the whole cell's, and is positive where its positive end is on top.", "in_order": [{"state": "the surface before the step", "is": "a minimum", "energy_eV": 0.0, "lengths_Å": {"Al65–Cl67": 3.27, "Ru49–Cl67": 2.5, "Ru51–Cl67": 2.47, "Al57–Cl67": 2.38}, "bonded_neighbours_Å": {"Ru49": "Al65 2.42, Al62 2.55, Al64 2.56, Al63 2.58, Al41 2.64, Al57 2.68, Al47 2.71, Cl67 2.50, Ru51 2.81, Ru33 3.03, Ru36 3.10", "Ru51": "Cl67 2.47, Al58 2.50, Al59 2.53, Al41 2.55, Al64 2.58, Al43 2.62, Al57 2.70, Ru49 2.81, Ru35 2.95, Ru38 3.01, Ru53 3.11", "Al57": "Cl67 2.38, Ru54 2.53, Ru36 2.54, Ru52 2.54, Ru38 2.55, Ru49 2.68, Ru51 2.70, Al44 2.88, Al63 2.98, Al59 3.00, Al41 3.06", "Al65": "Cl66 2.08, Ru49 2.42, Ru55 2.42, Al62 2.77, Al63 2.93", "Cl67": "Al57 2.38, Ru51 2.47, Ru49 2.50"}, "bader_charges_e": {"Ru49": -2.05, "Ru51": -1.63, "Al57": 1.99, "Al65": 1.95, "Cl67": -0.65}, "moments_muB": {"cell": -0.19, "Ru49": -0.02, "Ru51": -0.3, "Al57": 0.01, "Al65": 0.0, "Cl67": -0.01}, "work_function_eV": 5.24, "d_band_centres_from_the_fermi_level_eV": {"Ru49": -1.52, "Ru51": -1.34}, "cell's_moment_by_method_muB": {"r²SCAN+rVV10": 0.2, "rev-vdW-DF2": 0.0, "RPBE": 0.0}}, {"state": "the path's start", "is": "a minimum", "energy_eV": 0.0, "lengths_Å": {"Al65–Cl67": 3.27, "Ru49–Cl67": 2.5, "Ru51–Cl67": 2.47, "Al57–Cl67": 2.38}}, {"state": "the saddle", "is": "a saddle", "energy_eV": 0.35, "lengths_Å": {"Al65–Cl67": 2.48, "Ru49–Cl67": 2.49, "Ru51–Cl67": 3.12, "Al57–Cl67": 2.81}, "angles_deg": {"Ru49–Cl67–Al65": 59, "Ru51–Cl67–Al65": 114, "Al57–Cl67–Al65": 105}, "imaginary_wavenumber_per_cm": 86, "bonded_neighbours_Å": {"Ru49": "Al65 2.44, Al64 2.55, Al62 2.57, Al41 2.59, Al63 2.61, Al57 2.63, Al47 2.67, Cl67 2.49, Ru51 2.77, Ru33 2.99, Ru36 3.06", "Ru51": "Al41 2.53, Al58 2.53, Al59 2.53, Al64 2.58, Al43 2.59, Al57 2.63, Ru49 2.77, Ru35 2.95, Ru38 2.98", "Al57": "Ru36 2.54, Ru54 2.55, Ru38 2.55, Ru52 2.56, Ru49 2.63, Ru51 2.63, Cl67 2.81, Al44 2.90, Al63 2.98, Al59 3.00, Al41 3.03", "Al65": "Cl66 2.09, Cl67 2.48, Ru49 2.44, Ru55 2.49, Al62 2.84, Al63 2.95", "Cl67": "Al65 2.48, Al57 2.81, Ru49 2.49"}, "bader_charges_e": {"Ru49": -2.0, "Ru51": -1.81, "Al57": 1.87, "Al65": 2.04, "Cl67": -0.69}, "moments_muB": {"cell": 0.27, "Ru49": -0.02, "Ru51": -0.11, "Al57": 0.01, "Al65": 0.0, "Cl67": 0.0}, "work_function_eV": 5.37, "dipole_e_Å": -0.3}, {"state": "the path's end", "is": "a minimum", "energy_eV": 0.27, "lengths_Å": {"Al65–Cl67": 2.23, "Ru49–Cl67": 2.54, "Ru51–Cl67": 3.64, "Al57–Cl67": 3.26}, "bonded_neighbours_Å": {"Ru49": "Cl67 2.54, Al64 2.54, Al65 2.55, Al62 2.58, Al63 2.58, Al57 2.61, Al41 2.63, Al47 2.69, Ru51 2.85, Ru33 3.04, Ru36 3.09, Ru55 3.15", "Ru51": "Al59 2.52, Al41 2.53, Al58 2.53, Al43 2.57, Al64 2.58, Al57 2.61, Ru49 2.85, Ru35 2.93, Ru38 2.95, Ru53 3.09", "Al57": "Ru36 2.53, Ru38 2.54, Ru54 2.56, Ru52 2.58, Ru49 2.61, Ru51 2.61, Al44 2.91, Al41 2.97, Al63 2.99, Al59 3.00", "Al65": "Cl66 2.10, Cl67 2.23, Ru55 2.46, Ru49 2.55, Al62 2.77, Al63 3.14", "Cl67": "Al65 2.23, Ru49 2.54"}, "bader_charges_e": {"Ru49": -1.85, "Ru51": -1.86, "Al57": 1.8, "Al65": 2.09, "Cl67": -0.73}, "moments_muB": {"cell": 0.24, "Ru49": -0.04, "Ru51": -0.13, "Al57": 0.01, "Al65": 0.0, "Cl67": 0.0}, "work_function_eV": 5.37, "dipole_e_Å": -0.3}, {"state": "the surface after the step", "is": "a minimum", "bonded_neighbours_Å": {"Ru49": "Al64 2.52, Al62 2.59, Al47 2.59, Al57 2.60, Al41 2.63, Al63 2.67, Cl69 2.53, Ru55 2.93, Ru33 3.00, Ru36 3.01, Ru51 3.03", "Ru51": "Al64 2.52, Al58 2.59, Al43 2.59, Al57 2.60, Al41 2.64, Al59 2.67, Cl68 2.53, Ru53 2.92, Ru35 3.00, Ru38 3.01, Ru49 3.03", "Al57": "Ru38 2.55, Ru36 2.55, Ru54 2.59, Ru52 2.59, Ru51 2.60, Ru49 2.60, Al41 2.96, Al59 2.98, Al63 2.98, Al44 2.99"}, "bader_charges_e": {"Ru49": -1.54, "Ru51": -1.54, "Al57": 1.73}, "moments_muB": {"cell": -0.57, "Ru49": -0.48, "Ru51": -0.48, "Al57": 0.02}, "work_function_eV": 4.98, "cell's_moment_by_method_muB": {"r²SCAN+rVV10": 0.6, "rev-vdW-DF2": 0.0, "RPBE": 0.0}, "dipole_e_Å": -0.09}, {"state": "the leaving gas", "is": "a molecule of AlCl₂", "lengths_Å": {"Al65–Cl67": 2.1}, "bonded_neighbours_Å": {"Al65": "Cl66 2.10, Cl67 2.10", "Cl67": "Al65 2.10"}, "bader_charges_e": {"Al65": 1.65, "Cl67": -0.82}, "moments_muB": {"molecule": 1.0, "Al65": 0.79}, "homo_lumo_gap_eV": {"r²SCAN+rVV10": 2.35}}]}, "structures": {"about": "Positions in Å of the reacting groups and the atoms that hold them, with the vacuum along +z. The minima and saddles are r²SCAN+rVV10's. The slab is periodic in its plane, so two bonded atoms may be printed a cell apart.", "the path's start": "Ru49 3.08 4.15 12.43; Ru51 5.89 4.16 12.30; Ru55 -0.10 4.15 12.44; Al57 4.46 6.45 12.28; Al62 1.49 2.17 12.20; Al63 1.49 6.18 12.26; Al65 1.49 4.03 14.25; Cl66 1.49 4.07 16.33; Cl67 4.59 5.06 14.21", "the saddle": "Ru49 3.09 4.15 12.37; Ru51 5.86 4.18 12.27; Ru55 -0.07 4.17 12.46; Al57 4.45 6.40 12.26; Al62 1.48 2.17 12.21; Al63 1.48 6.20 12.24; Al65 1.60 4.08 14.30; Cl66 1.16 3.67 16.30; Cl67 3.91 4.93 14.59", "the path's end": "Ru49 3.07 4.16 12.42; Ru51 5.92 4.19 12.25; Ru55 -0.07 4.16 12.45; Al57 4.46 6.36 12.24; Al62 1.47 2.15 12.18; Al63 1.48 6.18 12.26; Al65 1.45 3.85 14.37; Cl66 0.77 2.92 16.13; Cl67 3.44 4.72 14.87"}, "notes_on_the_results": {"doubts": ["In r²SCAN+rVV10 this slab is slightly lower with weak magnetic moments, which may be an artefact of the functional."]}, "run_times": ["search for an adatom's site with the learned potential PET-MAD and D3(BJ), 2 runs (70 atoms): 491 to 556 s each on 16 vCPUs (AMD EPYC).", "r²SCAN+rVV10 relaxation, with the learned potential PET-MAD choosing the steps, 16 runs (67 to 70 atoms): 77 to 1,820 s each on 16 vCPUs (AMD EPYC, AMD EPYC 9755, Intel Xeon).", "r²SCAN+rVV10 single point, with a search for lower electronic states, 20 runs (67 to 70 atoms): 460 to 2,354 s each on 16 vCPUs (AMD EPYC, AMD EPYC 9755, Intel Xeon).", "r²SCAN+rVV10 relaxations of a molecule in the DFT code, from several shapes and spins (3 atoms): 204 s on 8 vCPUs (AMD EPYC).", "starts for a second search with the learned potential PET-MAD and D3(BJ), 2 runs (70 atoms): 105 to 186 s each on 8 vCPUs (AMD EPYC, Intel Xeon).", "searches for saddles and their ends with a learned potential, and not DFT, 7 runs (70 atoms): 5 to 83 s each on one shared H100.", "single points on a second search's paths with the learned potential PET-MAD and D3(BJ), 2 runs (70 atoms): 33 to 62 s each on 4 vCPUs (AMD EPYC, Intel Xeon).", "search for the step's paths with the learned potential PET-MAD and D3(BJ), 2 runs (70 atoms): 374 to 949 s each on 16 vCPUs (AMD EPYC).", "r²SCAN+rVV10 search for saddles and their ends in the DFT code, with the learned potential PET-MAD choosing the steps, 2 runs (70 atoms): 3,826 to 7,533 s each on 16 vCPUs (AMD EPYC, AMD EPYC 9755).", "relaxations with the learned potential PET-MAD and D3(BJ) (67 atoms): 516 s on 8 vCPUs (AMD EPYC).", "r²SCAN+rVV10 relaxation of a molecule in the DFT code, with the learned potential PET-MAD choosing the steps, 2 runs (3 atoms): 27 to 32 s each on 8 vCPUs (AMD EPYC).", "r²SCAN+rVV10 single point of a molecule in the DFT code, with a search for lower electronic states, 2 runs (3 atoms): 20 to 33 s each on 8 vCPUs (AMD EPYC).", "rev-vdW-DF2 single point of a molecule in the DFT code, with a search for lower electronic states (3 atoms): 71 s on 8 vCPUs (Intel Xeon).", "RPBE single point of a molecule in the DFT code, with a search for lower electronic states (3 atoms): 46 s on 8 vCPUs (Intel Xeon).", "rev-vdW-DF2 single point, with a search for lower electronic states, 2 runs (70 atoms): 255 to 293 s each on 16 vCPUs (AMD EPYC 9755, Intel Xeon 6975P-C).", "RPBE single point, with a search for lower electronic states, 2 runs (70 atoms): 300 to 485 s each on 16 vCPUs (AMD EPYC 9755, Intel Xeon Platinum 8488C).", "rev-vdW-DF2 single points on 3 structures in the DFT code, with a search for lower electronic states, 2 runs (70 atoms): 654 to 986 s each on 16 vCPUs (AMD EPYC 9755, Intel Xeon 6975P-C).", "RPBE single points on 3 structures in the DFT code, with a search for lower electronic states, 2 runs (70 atoms): 1,032 to 1,092 s each on 16 vCPUs (AMD EPYC, AMD EPYC 9755).", "r²SCAN+rVV10 force constants by finite differences in the DFT code, 7 runs (67 to 70 atoms): 2,126 to 4,476 s each on 16 vCPUs (AMD EPYC, AMD EPYC 9755, Intel Xeon, Intel Xeon 6975P-C).", "r²SCAN+rVV10 force constants by finite differences in the DFT code (3 atoms): 315 s on 8 vCPUs (Intel Xeon).", "search for paths from an adatom's other sides with the learned potential PET-MAD and D3(BJ) (70 atoms): 270 s on 16 vCPUs (AMD EPYC).", "relaxations with a learned potential, and not DFT (70 atoms): 1 s on one shared H100.", "r²SCAN+rVV10 rough relaxation of a proposed saddle across its mode in the DFT code, with the learned potential PET-MAD choosing the steps (70 atoms): 720 s on 16 vCPUs (AMD EPYC 9755)."]}